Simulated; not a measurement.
{"formula": "Ag2MgSnS4", "space_group": "I-4", "property": "point defect", "of": {"defect": "Al on Mg's site"}, "method": {"name": "DD-RSH-CAM supercell at one k-point, with the atoms held where r²SCAN left them after a search in PBEsol, and corrected for its size", "program": "VASP 6.6.1, with our DFT code for the band gap and the permittivities, and pydefect 0.10.1 for the correction", "known_error": "Seventeen donors' levels were 0.19 eV from measured ones on average, but the six deeper than 0.1 eV were 0.4 off and the worst 1.7."}, "notes": ["Only the nearest neighbours are listed, so longer bonds may be left out.", "A shallow level's depth isn't the hybrid's own, since the model takes its mass and permittivity from the study in r²SCAN.", "The remaining notes are on the crystal's structure and ground state.", "r²SCAN puts Cu's and Ag's filled d levels too high, so such a compound's gap is typically 0.6 to 1.1 eV too narrow, and can close."], "structure": {"cell": {"a": 5.84, "c": 11.214}, "sites": [["Ag", "2a", 0, 0, 0], ["Ag", "2c", 0, 0.5, 0.25], ["Mg", "2b", 0, 0, 0.5], ["Sn", "2d", 0, 0.5, 0.75], ["S", "8g", 0.2306, 0.254, 0.6254]], "relaxed_in": "r²SCAN", "starting_structure": "a calculated one from the Alexandria database"}, "values": {"host_band_gap_eV": 2.54, "stable_charges": [1, 0], "further_charges_may_be_stable": true, "transition_levels": [{"charges": "+1/0", "above_valence_band_eV": 2.5, "below_conduction_band_eV": 0.04, "kind": "shallow donor"}]}, "ground_state": {"method": "r²SCAN", "program": "our DFT code", "energy_above_hull_meV_per_atom": 5, "magnetic_order": "none"}, "notes_on_the_results": {"notes": ["Charges from +1 to −3 were calculated, in a supercell of 48 atoms whose images lie 10.8 Å apart. There, at one mean-value k-point, away from Γ, VASP relaxed 19 defect structures with PBEsol, and then, with r²SCAN, the best at each charge that the defect held. A relaxation stops, often at its first step in the second functional, once it is predicted to gain under 4 meV more in the first or 8 meV in the second, and that gain is counted. One that runs out of steps may have up to 50 meV left. The size correction (after Kumagai and Oba) uses a static permittivity of 8.4.", "VASP then ran DD-RSH-CAM on six of the defect's structures and on the perfect cell, with the atoms held. Those are the states that were stable in r²SCAN or might become so, and the hybrid hasn't tested any other charge. The valence-band top is the perfect cell's highest level, moved by r²SCAN's step from its k-point to the true top, and the gap of 2.5 eV is DD-RSH-CAM's by our DFT code. These values leave out spin–orbit coupling, which hardly changes the ground state's gap. DD-RSH-CAM's share of exact exchange falls from 100% at short range to 17% at long range, which is the inverse of the crystal's electronic permittivity, and is half way between at 0.4 Å.", "As the Fermi level rises through the gap, the defect's charge goes from +1 to 0. (+1/0) is shallow: no deeper state of its electron was found, and a hydrogen-like model with a calculated band mass of 0.22 free-electron masses binds it by roughly 0.042 eV. No negative state was found to be stable in the gap (but no starting structure put a second electron into the first one's distortion).", "Counting from the valence-band top, the study from r²SCAN's energies, in HSE06's gap of 1.9 eV, has (+1/0) at 1.74 eV. That puts (+1/0) 0.19 eV below HSE06's conduction-band bottom. That study's energy at a charge of 0 isn't plain r²SCAN's, whose self-interaction tends to spread a carrier. The trapped electron's energy is taken from its orbital, as calculated in the same structure without that carrier. Not all of that study's levels are settled.", "At a charge of +1, it has 4 S at 2.28 Å, where Mg had 4 S at 2.45 Å.", "At a charge of −1 the extra electrons spread widely from each of the search's usual starting structures that settled in PBEsol, whose conduction band lies too low. So three distorted starting structures were relaxed again at a k-point where that band lies 0.38 eV higher. The lowest structure that kept those electrons localised was relaxed in r²SCAN at the usual k-point, and kept them there too."]}, "run_times": {"this_property": ["Our DFT code, r²SCAN DFPT permittivity and Born charges with their ground state (8 atoms, 128 k-points, further k-points of its own for the field's response): 29 s on 16 vCPUs (AMD EPYC).", "Our DFT code, RPA@r²SCAN dielectric matrix at one q-point with its ground state (8 atoms, 4 k-points, 798 empty bands, 150 eV screening cutoff): 14 s on 16 vCPUs (AMD EPYC).", "Our DFT code, DD-RSH-CAM single point (8 atoms, 75 k-points): 47 s on 16 vCPUs (AMD EPYC).", "Our DFT code, r²SCAN single point (8 atoms, 4×4×4 k-mesh): 9 s on 4 vCPUs (Intel Xeon).", "Our DFT code, HSE06 single point (8 atoms, 75 k-points): 37 s on 16 vCPUs (AMD EPYC).", "Our DFT code, r²SCAN single point with band energies (8 atoms, 5×5×5 k-mesh, bands at 4 k-points): 8 s on 4 vCPUs (AMD EPYC).", "Our DFT code, r²SCAN DFPT Γ-point phonons, permittivity and Born charges with their ground state (8 atoms, 128 k-points, further k-points of its own for the field's response): 54 s on 16 vCPUs (AMD EPYC).", "pydefect, finite-size charge corrections, 30 runs: 2 to 4 s each on 4 vCPUs, summing to 86 s.", "Its runs, timed or not, include those on the perfect crystal, and the semilocal search for the defect's structures."]}}